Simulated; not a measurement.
{"formula": "SrMg4Au", "space_group": "Pmma", "property": "surface energy and work function", "of": {"face": "(1 0 0)", "terminations": ["Mg, with Mg at 0.59 Å and Mg at 1.17 Å beneath it as cut", "SrMgAu, with Mg at 1.63 Å beneath it as cut"]}, "method": {"name": "r²SCAN on a slab", "program": "dft", "known_error": "In our r²SCAN tests, work functions were 0.2 eV too low on average and up to 0.7 (37 faces of 16 crystals), and five elements' mean surface energies within 21% of measurement; compounds' are untested."}, "notes": ["The surface stress is rough: in our test on one face of a metal, it went from 0.8 to 1.9 N/m with the mesh and the thickness.", "The slab's two sides differ, so its energy and stress are their means, and any pair of numbers is in the order of the terminations.", "The slab is bare and stoichiometric. A learned potential (PET-OMat) chose its cut and starting positions, from which r²SCAN relaxed it, with its middle held. A reconstruction may have been missed, and no other thickness was tried.", "The values leave out spin–orbit coupling."], "structure": {"cell": {"a": 8.865, "b": 4.379, "c": 7.896}, "sites": [["Sr", "2e", 0.25, 0, 0.4027], ["Mg", "2a", 0, 0, 0], ["Mg", "2f", 0.25, 0.5, 0.0429], ["Mg", "4j", 0.0662, 0.5, 0.7087], ["Au", "2e", 0.25, 0, 0.8066]], "relaxed_in": "r²SCAN", "starting_structure": "a calculated one from the Alexandria database", "slab": {"atoms": 24, "thickness_A": 17.7, "surface_cell": {"a": 4.38, "b": 7.9, "gamma": 90.0}}}, "values": {"mean_surface_energy_J_per_m2": 0.84, "work_function_eV": [3.49, 3.08], "mean_tensile_surface_stress_averaged_over_directions_N_per_m": 0.4, "outer_atoms_move_out_from_slab_middle_A": [{"Mg": -0.24}, {"Sr": 0.01, "Mg": 0.13, "Au": -0.23}]}, "ground_state": {"method": "r²SCAN", "program": "dft", "energy_above_hull_meV_per_atom": 11, "magnetic_order": "none"}, "notes_on_the_results": {"notes": ["The cut breaks 14.5 Mg–Mg (3.10 to 3.42 Å), 14.5 Sr–Mg (3.65 to 3.88 Å) and 8.7 Mg–Au (2.69 to 2.84 Å) bonds per nm², for the two new faces together.", "Another cut of this face gives 0.83 J/m², as the mean of its two sides.", "Another cut of this face gives 0.83 J/m²."]}, "run_times": {"this_property": ["The learned potential PET-OMat, first guess at the structure, which DFT may not use (12 atoms): 12 s on 4 vCPUs (AMD EPYC).", "The learned potential PET-OMat, screening and relaxations of candidate slabs, 3 runs (at most 112 atoms): from 52 s (1 face) to 4.6 min (13 faces) on 16 vCPUs (AMD EPYC), summing to 6.4 min.", "r²SCAN relaxation in a fixed cell, 6 runs (cell with vacuum, 4 steps): from 35 s (24 atoms, 45 k-points) to 93 s (48 atoms, 18 k-points) on 16 vCPUs, summing to 6.5 min.", "r²SCAN single point, 11 runs: from 13 s (12 atoms, 728 k-points) to 3.5 min (48 atoms, 52 k-points, cell with vacuum) on 16 vCPUs, summing to 10 min.", "Together these used 6.2 vCPU-hours.", "These runs were for 6 cuts of its faces together."]}}